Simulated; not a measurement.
{"formula": "CaLaMgTaO6", "space_group": "Pc", "property": "spin–orbit splittings at the band edges", "method": {"name": "r²SCAN with spin–orbit coupling", "program": "dft", "known_error": "In our tests on 11 semiconductors with no atom heavier than tellurium, r²SCAN's split-off energies were typically 5% under the measured ones (in Carrier and Wei, arXiv:cond-mat/0403409), while its gaps are usually too narrow, and its spin splittings have had only one test against measurement (Sakano et al., arXiv:1205.3005)."}, "notes": ["The bands, and so the gap, were made self-consistent with spin–orbit coupling, with no atom moved.", "The remaining notes are on the crystal's structure and ground state.", "In a wide-gap oxide of Ti, V, Nb, Ta, Mo or W, the gap in r²SCAN is typically 0 to 15% below the measured edge of absorption, by our tests."], "values": {"r²SCAN_gap_without_the_coupling_eV": 4.71, "r²SCAN_gap_with_the_coupling_eV": 4.67, "valence_top_at": "Γ", "conduction_bottom_at": "Γ", "valence_spin_splitting_meV": 0, "valence_spin_splitting_coefficient_α_eV_Å": "under 0.05", "conduction_spin_splitting_meV": 0, "conduction_spin_splitting_coefficient_α_eV_Å": "under 0.05"}, "structure": {"cell": {"a": 5.54, "b": 5.644, "c": 9.63, "beta": 125.04}, "sites": [["Ca", "2a", 0, 0.2026, 0], ["La", "2a", 0.4777, 0.2885, 0.4974], ["Mg", "2a", 0.2373, 0.2501, 0.7493], ["Ta", "2a", 0.7358, 0.2481, 0.2473], ["O", "2a", 0.0648, 0.0441, 0.2923], ["O", "2a", 0.4036, 0.4478, 0.2035], ["O", "2a", 0.4879, 0.0357, 0.7024], ["O", "2a", 0.5854, 0.2736, 0.0053], ["O", "2a", 0.8976, 0.2211, 0.4927], ["O", "2a", 0.9841, 0.465, 0.7983]], "relaxed_in": "r²SCAN", "starting_structure": "a calculated one from the Materials Project"}, "ground_state": {"method": "r²SCAN", "program": "dft", "energy_above_hull_meV_per_atom": 0, "magnetic_order": "none"}, "notes_on_the_results": {"notes": ["Without the coupling, neither edge is a threefold level that lies clear of the other bands, so no split-off energy is given.", "Spins at the valence edge: the band's two branches lie within 1 meV of each other. Near Γ they have no splitting that is linear in k, or one with a coefficient under 0.05 eV Å. The fit gives about 0.031, which is too small to be resolved here.", "Spins at the conduction edge: the band's two branches lie within 1 meV of each other. Near Γ they have no splitting that is linear in k, or one with a coefficient under 0.05 eV Å. The fit gives about 0.024, which is too small to be resolved here."]}, "run_times": {"this_property": ["r²SCAN+SOC single point with band energies (20 atoms, 36 k-points, with a search for the band edges over many further k-points): 76 s on 16 vCPUs (AMD EPYC)."]}}